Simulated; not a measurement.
{"formula": "Sr2EuCu2RuO8", "space_group": "P4/mmm", "property": "altermagnetism and spin splitting", "method": {"name": "r²SCAN+U (U = 3 eV on Cu)", "program": "dft", "known_error": "Its classing of a given order agreed with a second analysis for all 137 antiferromagnets in our tests, so it is as sure as the calculated order and structure."}, "notes": ["The remaining notes are on the crystal's structure and ground state.", "r²SCAN puts Eu's filled 4f levels too high, which narrows the gap of a compound of divalent Eu or closes it, and its volume can be 5% too small. It also binds trivalent Eu too weakly, by about 0.6 eV for each Eu atom beyond its usual error, in our test against measurement.", "Beside the open 4f shell of trivalent Ce, Eu or Yb, the gap in r²SCAN+U usually opens at the 4f levels, and was 4 to 8 times too narrow in our tests on five oxides.", "r²SCAN+U can choose the wrong magnetic order, or give one to a crystal that really has none.", "Where Cu is beyond divalent, the gap and the moments can be false: r²SCAN with a U gave both to LaCuO₃, whose films are paramagnetic metals (Wang et al., arXiv:2504.07369, 2025)."], "caution": "The crystal's structure or ground state is in some doubt; see the notes after the results.", "values": {"is_altermagnet": false, "largest_spin_moment_within_a_sphere_μB": 6.03}, "structure": {"cell": {"a": 3.855, "c": 11.549}, "sites": [["Sr", "2g", 0, 0, 0.3067], ["Eu", "1a", 0, 0, 0], ["Cu", "2h", 0.5, 0.5, 0.1425], ["Ru", "1d", 0.5, 0.5, 0.5], ["O", "2e", 0, 0.5, 0.5], ["O", "2h", 0.5, 0.5, 0.3329], ["O", "4i", 0, 0.5, 0.1294]], "relaxed_in": "r²SCAN+U (U = 3 eV on Cu)", "starting_structure": "a calculated one from the Open Quantum Materials Database"}, "ground_state": {"method": "r²SCAN+U", "program": "dft", "energy_above_hull_meV_per_atom": 12, "magnetic_order": "antiferromagnetic"}, "notes_on_the_results": {"notes": ["In the calculated order, Cu and Ru spins are opposed in all of the Cu–Cu pairs at 3.29 Å and in all at 3.86 Å. In the calculated order, Eu spins are opposed in all of the Eu–Eu pairs at 3.86 Å and in none at 5.45 Å. The real crystal's pattern can be another.", "It isn't an altermagnet, since a translation takes one spin's atoms to the other's, which makes the two spins' bands the same at every k-point. None of the orders that were searched is one.", "The remaining notes are on the crystal's structure and ground state.", "Its Eu has a moment of about 6 μB, which marks it as trivalent, or nearly so. The real trivalent ion has no moment in its ground state, since its orbital moment, which is left out here, cancels its spin. r²SCAN+U also puts its one empty majority-spin 4f level at or just above the Fermi level, which closes any real gap or makes it far too narrow.", "The ground state leaves out spin–orbit coupling, which is strong on Ru, and can change or remove the moments, and with them the order and any gap."]}}